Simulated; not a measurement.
{"title": "A matched pair for the selective deposition of Mo: MoCl₅, with FC₆H₄NH₂ as the inhibitor, on Mo(110) and on SiO₂", "precursor": "MoCl₅ [molybdenum pentachloride]", "inhibitor": "FC₆H₄NH₂ [4-fluoroaniline]", "series": ["Selective deposition: MoCl₅ [molybdenum pentachloride], after each inhibitor, on two surfaces. The first is bare Mo(110), and the second is amorphous SiO₂ with 4.1 OH per nm²"], "method": "Plane-wave PAW DFT, on periodic slabs. Learned potentials quenched any glass and proposed the poses and paths, and r²SCAN+rVV10 refined the lowest, so it gives the structures, bond lengths and charges. The other functionals' energies are single points on those structures, with hybrids only where the slab has a gap. A lower pose or path may exist, and only a few sorts of first reaction were searched. On a layer those were up to three sorts at what is left of the surface, and one attack on the inhibitor.", "known_errors": "Such calculations failed our test of whether they predict a measured selectivity. A kinetic rule, which we fixed beforehand, turned their energies into a call of growth on one surface, on the other, or with no selectivity. It was right for 22 of 50 published cases (44%), where always saying “no selectivity” is right for 25. Of the 25 selective cases it got 6 and had 3 backwards, and it called 9 of the other 25 selective. Where all the functionals agreed it was right for 19 of 38. On 24 further cases it got 11, as does that same guess. This tests the slabs, the energies and that rule together, and says nothing of any one energy's accuracy. The simpler comparisons of rates that are given here weren't tested themselves, and neither they nor the methods' agreement should be read as a forecast of whether or where a film grows. Each surface is one small, ideal patch, which is taken to stay as it is. A rate is that of the most reactive site that was found, however scarce, so a face with few such sites can seem as reactive as one with many. Steps, grain boundaries, dirt, later reactions, the precursor's decomposition in the gas and the growth of nuclei are left out, so a ratio of first steps' rates isn't a film's selectivity. This method's transition states missed our check against measurements: r²SCAN+rVV10 put 18 of 19, mostly of small molecules on silicon and metals, lower against the gas than experiments do, and was off by 0.38 eV on average (76% of their mean size, or 3.7 decades in a rate at 250 °C), and rev-vdW-DF2 by 0.30 eV (59%). A second check judged r²SCAN+rVV10's mean errors by pass marks that we fixed beforehand. Its measurements are mostly of small molecules, and its desorptions mostly of weakly bound ones, near 200 K. The 55 free-energy barriers to desorption from metals were 22% off, mostly too high, which passes, but is no better than guessing one value for all (rev-vdW-DF2 was 30% off, mostly too low, and misses). Without Au and Ag r²SCAN+rVV10's error is 32%, which would miss. The 31 on bare oxides and graphite were 18% off, which passes (rev-vdW-DF2 was 29% off, and misses). The 20 prefactors of desorption were 1.5 decades off, mostly too high, which only just passes, but is no better than guessing one value for all. The 16 free-energy barriers to a first reaction on metals were 26% off, mostly too low, which misses (rev-vdW-DF2 was 26% off, mostly too low, and misses). The 14 free-energy barriers to a layer's decomposition on metals were 51% off, mostly too high, which misses, and is no better than guessing one value for all (rev-vdW-DF2 was 50% off, and misses). The worst was four times too high, in a perfect layer that left its fragments no free site, and 3 more layers gave no value. The 10 chances that a precursor reacts at a collision were 4.2 decades off, too high in 8, which misses, and is no better than guessing one value for all (rev-vdW-DF2 was 4.0 decades off, too high in 8, and misses). About half of those references are our estimates from the dose that saturates a face, whereas the calculation is for its best site. The 12 chances that H₂ or CH₄ reacts at a collision with a metal were 1.6 decades off, too high in 12, which passes (rev-vdW-DF2 was 1.0 decades off, too high in 10, and passes). The 43 full layers' densities were 27% off, which misses. On metals the outcome was right for 42 of 43 molecules that react on heating, and 18 of 27 that leave whole, which misses. Another 5 of its slowest cases hadn't ended. No rate was checked for a precursor of Mo, Ru or Hf, on a native oxide, or for any precursor on a layer. The SiO₂ slab isn't in its lowest form. The values here count from the slab as it was prepared, unless they say otherwise.", "definitions": "Energies are electronic ones, in eV, with no zero-point term. A binding energy, a top and a reaction energy count from the surface and the molecule apart, and are negative where they lie lower. A reaction's top is its highest saddle, or what stands in for one, and its products may lie higher still. Its barrier is that top above the whole molecule's bound state, as it's given. No barrier was searched between that state and the gas or a path's start, so the desorption barrier is taken as the binding's size. A reaction's values are those of the site where its path was followed, and its product may lie lower at another. A table of the fastest reaction's rates takes each method's own fastest at each temperature. But on a layer each reaction's way in from the gas was followed too, and gives the top where it's the harder step. A star marks what is bound to the surface, and ·H a molecule or ligand that has taken up a hydrogen.", "rates": {"about": "Rates are by transition-state theory, from each named method's energies on r²SCAN+rVV10's structures, with a value for each temperature. The spread is the range of the methods' logarithms. rev-vdW-DF2 and optB88-vdW are close kin, so their agreement shows little. Gases are ideal, with their translation, rigid rotation, symmetry number and spin. Calculated vibrations are r²SCAN+rVV10's harmonic ones, of the whole molecule and of the surface's light atoms that it engages. A small imaginary one counts as real, and any under 50 cm⁻¹ is raised to that. Vibrations from the clean face are r²SCAN+rVV10's harmonic ones for the same sort of state without the inhibitor, so they leave out any entropy that crowding takes. Estimated vibrations come from a rule of ours, which turns a gas's rigid motions into soft vibrations and is fitted to calculated ones, so their prefactors are only typical ones. On 919 calculated states, most of them outside that fit, it misses the free energy's thermal part by 12% on average (about 13-fold in a rate at 280 °C), and by far more with bulky ligands, so it's shifted to match a like calculated state where there is one. Every site is taken to cover 0.2 nm², to match the calculated one, to ignore its neighbours and to trap each molecule that strikes it while it's empty. Desorption follows from that by detailed balance. “At once” marks a constant over kT/h, about 10¹³ s⁻¹, where this theory fails and no spread is given. A reaction's rate is how fast an unreacted site is converted for good, if that were its only reaction. A product can fall back until its by-product leaves, or until a further step uses it up, which is assumed to take a second. Only the time that a site spends unreacted is counted, so a rate can exceed that step's. A reaction with no barrier, whose product lies below the bound molecule, is taken straight from the gas, with no wait as that molecule, so its rate is an upper limit. An H atom that splits off an arriving molecule on a metal is assumed not to return. The rate includes the wait for a molecule, so it can't exceed the collisions, and methods that all reach that limit may still differ on the barrier. Tunnelling, other conformers and a weakly bound molecule's free gliding are left out, so the spread isn't the whole error. These are single steps on an ideal face, and not rates of growth.", "celsius": [250, 400, 550], "pressures_Pa": {"precursor": 10, "inhibitor": 100}}, "surfaces": {"Mo(110)": {"is": "bare Mo(110)", "work_function_eV": {"r²SCAN+rVV10": 4.74}}, "SiO₂": {"is": "amorphous SiO₂ with 4.1 OH per nm²", "note": "This is one patch of 1.5 nm² of one glass, whose sites differ from each other and from other patches'. It has strained small rings, and hollows about 5 Å deep.", "slab's_band_edges_from_the_vacuum_eV": {"r²SCAN+rVV10": {"highest_filled": -8.15, "lowest_empty": -1.93}, "HSE06-D3(BJ)": {"highest_filled": -9.09, "lowest_empty": -1.75}}}}, "precursor_on_the_clean_surfaces": {"Mo(110)": {"cell": "1.12 nm², 64 atoms before the gas, 3×3 k-points and 510 eV", "doubts": ["Some of these results are doubtful; see the notes after them."], "whole_molecule": {"held_by": "4 bonds between its Mo and the face's Mo and 8 bonds between its Cl and the face's Mo", "shortest_distances_Å": {"its Mo to the face's Mo": 2.58, "its Cl to the face's Mo": 2.41}, "its_most_stretched_bond": "Mo–Cl, by 16%", "bader_charge_of_the_bound_molecule_e": -1.8, "binding_energy_eV": {"r²SCAN+rVV10": -6.78, "rev-vdW-DF2": -6.31, "optB88-vdW": -6.23, "spread": "0.55 eV (8%)"}, "vibrations": "calculated", "desorption": {"log10_prefactor_per_second_at_400_C": 17.4, "log10_rate_constant_per_second": {"r²SCAN+rVV10": [-46.6, -32.3, -23.3], "rev-vdW-DF2": [-42.0, -28.8, -20.4], "optB88-vdW": [-41.3, -28.2, -19.9], "spread": [5.3, 4.1, 3.4]}}}, "fastest_reaction_by_r²SCAN+rVV10_at_400_C": {"equation": "MoCl₅ → MoCl₄* + Cl*", "doubts": ["Some of these results are doubtful; see the notes after them."], "sort": "scission of its Mo–Cl bond", "bader_charge_of_the_gas's_atoms_at_its_end_e": -2.19, "reaction_energy_eV": {"r²SCAN+rVV10": -7.56, "rev-vdW-DF2": -6.98, "optB88-vdW": -6.85, "spread": "0.71 eV (9%)"}, "vibrations": "calculated", "notes_on_the_results": {"doubts": ["No barrier was found on the path to its product, so its rate is an upper limit."]}}, "log10_rate_of_the_fastest_reaction_per_site_per_second": {"r²SCAN+rVV10": [4.1, 4.1, 4.0], "rev-vdW-DF2": [4.1, 4.1, 4.0], "optB88-vdW": [4.1, 4.1, 4.0], "spread": [0.0, 0.0, 0.0]}, "notes_on_the_results": {"doubts": ["The search for poses also met a reacted state (MoCl₅ → MoCl₃* + Cl* + Cl*) at about -7.7 eV in r²SCAN+rVV10, below the bound molecule and every product on the surface that is given. No path to it is given, so the molecule may be held more firmly than these values and rates suggest."]}}, "SiO₂": {"cell": "1.45 nm², 101 atoms before the gas, 1×1 k-points and 540 eV", "whole_molecule": {"held_by": "1 bond between its Mo and the face's O and 1 hydrogen bond between its Cl and the face's H", "shortest_distances_Å": {"its Mo to the face's O": 2.28, "its Cl to the face's H": 2.11}, "bader_charge_of_the_bound_molecule_e": -0.04, "binding_energy_eV": {"r²SCAN+rVV10": -1.08, "rev-vdW-DF2": -0.9, "optB88-vdW": -1.18, "HSE06-D3(BJ)": -1.15, "spread": "0.28 eV (26%)"}, "vibrations": "calculated", "desorption": {"log10_prefactor_per_second_at_400_C": 17.6, "log10_rate_constant_per_second": {"r²SCAN+rVV10": [8.3, 10.4, 11.7], "rev-vdW-DF2": [10.0, 11.7, 12.8], "optB88-vdW": [7.4, 9.7, 11.1], "HSE06-D3(BJ)": [7.6, 9.9, 11.3], "spread": [2.6, 2.0, 1.7]}}}, "fastest_reaction_by_r²SCAN+rVV10_at_400_C": {"equation": "O–H* + MoCl₅ → O–MoCl₄* + HCl", "doubts": ["Some of these results are doubtful; see the notes after them."], "sort": "exchange of its Cl with the face's O–H", "lengths_at_its_top_Å": {"O–H, parting": 1.83, "H–Cl, forming": 1.31, "Mo–O, forming": 1.96}, "barrier_eV": {"r²SCAN+rVV10": 0.66, "rev-vdW-DF2": 0.6, "optB88-vdW": 0.56, "HSE06-D3(BJ)": 0.64, "spread": "0.10 eV (15%)"}, "top_eV": {"r²SCAN+rVV10": -0.41, "rev-vdW-DF2": -0.31, "optB88-vdW": -0.62, "HSE06-D3(BJ)": -0.51, "spread": "0.31 eV (76%)"}, "reaction_energy_with_the_by_product_in_the_gas_eV": {"r²SCAN+rVV10": -0.2, "rev-vdW-DF2": -0.15, "optB88-vdW": -0.4, "HSE06-D3(BJ)": -0.35, "spread": "0.25 eV (125%)"}, "the_same_with_the_product_settled_to_a_lower_form_which_the_rates_do_not_use_eV": {"r²SCAN+rVV10": -0.67, "rev-vdW-DF2": -0.5, "optB88-vdW": -0.65, "HSE06-D3(BJ)": -0.72, "spread": "0.22 eV (33%)"}, "desorption_barrier_of_the_by_product_eV": {"r²SCAN+rVV10": 0.34, "rev-vdW-DF2": 0.31, "optB88-vdW": 0.4, "HSE06-D3(BJ)": 0.37, "spread": "0.09 eV (26%)"}, "vibrations": "calculated", "log10_prefactor_per_second_at_400_C": 13.3, "notes_on_the_results": {"doubts": ["Another proposed path, which might be lower, came to nothing in DFT."]}}, "log10_rate_of_the_fastest_reaction_per_site_per_second": {"r²SCAN+rVV10": [3.1, 2.3, 1.8], "rev-vdW-DF2": [2.2, 1.6, 1.2], "optB88-vdW": [4.1, 3.7, 3.1], "HSE06-D3(BJ)": [3.8, 3.0, 2.4], "spread": [1.9, 2.1, 1.9]}, "other_reactions": [{"equation": "MoCl₅ → MoCl₄* + Cl*", "no_result": "DFT followed it, but its top, its product or its rate was unsound, so its values are left out. As calculated it wasn't clearly faster than those that are given, though it might be."}]}}, "inhibitor_on_the_clean_surfaces": {"Mo(110)": {"cell": "1.12 nm², 64 atoms before the gas, 3×3 k-points and 570 eV", "whole_molecule": {"held_by": "8 bonds between its C and the face's Mo and 1 bond between its N and the face's Mo", "shortest_distances_Å": {"its C to the face's Mo": 2.16, "its N to the face's Mo": 2.3}, "its_most_stretched_bond": "C–C, by 6%", "bader_charge_of_the_bound_molecule_e": -1.14, "binding_energy_eV": {"r²SCAN+rVV10": -3.29, "rev-vdW-DF2": -2.98, "optB88-vdW": -2.78, "spread": "0.51 eV (16%)"}, "vibrations": "calculated", "desorption": {"log10_prefactor_per_second_at_400_C": 18.9, "log10_rate_constant_per_second": {"r²SCAN+rVV10": [-12.6, -5.5, -1.1], "rev-vdW-DF2": [-9.7, -3.3, 0.7], "optB88-vdW": [-7.7, -1.7, 2.0], "spread": [4.9, 3.8, 3.1]}}}, "fastest_reaction_by_r²SCAN+rVV10_at_400_C": {"equation": "FC₆H₄NH₂ → C₆H₅FN* + H*, by N–H scission", "doubts": ["Some of these results are doubtful; see the notes after them."], "sort": "scission of its N–H bond", "lengths_at_its_top_Å": {"N–H, parting": 1.41}, "bader_charge_of_the_gas's_atoms_at_its_end_e": -2.01, "barrier_eV": {"r²SCAN+rVV10": 0.9, "rev-vdW-DF2": 0.89, "optB88-vdW": 0.92, "spread": "0.03 eV (3%)"}, "top_eV": {"r²SCAN+rVV10": -2.38, "rev-vdW-DF2": -2.09, "optB88-vdW": -1.85, "spread": "0.53 eV (22%)"}, "reaction_energy_eV": {"r²SCAN+rVV10": -3.88, "rev-vdW-DF2": -3.43, "optB88-vdW": -3.21, "spread": "0.67 eV (17%)"}, "vibrations": "calculated", "log10_prefactor_per_second_at_400_C": 13.5, "notes_on_the_results": {"doubts": ["Its reaction energy is that of a lower form of the product, to which no way was calculated."]}}, "log10_rate_of_the_fastest_reaction_per_site_per_second": {"r²SCAN+rVV10": [5.3, 5.3, 5.2], "rev-vdW-DF2": [5.3, 5.3, 5.2], "optB88-vdW": [5.3, 5.3, 5.2], "spread": [0.0, 0.0, 0.0]}, "other_reactions": [{"equation": "FC₆H₄NH₂ → C₆H₅FN* + H*, by C–H scission", "r²SCAN+rVV10": {"top_eV": -2.35, "reaction_energy_eV": -3.36}}]}, "SiO₂": {"cell": "1.45 nm², 101 atoms before the gas, 1×1 k-points and 570 eV", "whole_molecule": {"held_by": "1 hydrogen bond between its N and the face's H and 1 hydrogen bond between its H and the face's O", "shortest_distances_Å": {"its N to the face's H": 1.61, "its H to the face's O": 2.14}, "bader_charge_of_the_bound_molecule_e": 0.09, "binding_energy_eV": {"r²SCAN+rVV10": -1.14, "rev-vdW-DF2": -1.07, "optB88-vdW": -1.34, "HSE06-D3(BJ)": -1.21, "ωB97M-V": -1.15, "spread": "0.27 eV (24%)"}, "vibrations": "calculated", "desorption": {"log10_prefactor_per_second_at_400_C": 18.2, "log10_rate_constant_per_second": {"r²SCAN+rVV10": [8.2, 10.5, 11.9], "rev-vdW-DF2": [8.9, 11.0, 12.3], "optB88-vdW": [6.3, 9.0, 10.6], "HSE06-D3(BJ)": [7.5, 9.9, 11.4], "ωB97M-V": [8.1, 10.4, 11.8], "spread": [2.6, 2.0, 1.7]}}}, "fastest_reaction_by_r²SCAN+rVV10_at_400_C": {"equation": "OH* + FC₆H₄NH₂ → C₆H₅FN* + H₂O", "sort": "condensation of its N–H with the face's O–H group", "lengths_at_its_top_Å": {"N–H, parting": 1.27, "Si–O, parting": 2.12, "H–O, forming": 1.25, "Si–N, forming": 1.82}, "barrier_eV": {"r²SCAN+rVV10": 1.65, "rev-vdW-DF2": 1.58, "optB88-vdW": 1.69, "HSE06-D3(BJ)": 1.66, "ωB97M-V": 1.7, "spread": "0.12 eV (7%)"}, "top_eV": {"r²SCAN+rVV10": 0.51, "rev-vdW-DF2": 0.51, "optB88-vdW": 0.35, "HSE06-D3(BJ)": 0.45, "ωB97M-V": 0.55, "spread": "0.20 eV (39%)"}, "desorption_barrier_of_the_by_product_eV": {"r²SCAN+rVV10": 0.51, "rev-vdW-DF2": 0.47, "optB88-vdW": 0.51, "HSE06-D3(BJ)": 0.49, "ωB97M-V": 0.49, "spread": "0.04 eV (8%)"}, "vibrations": "calculated", "log10_prefactor_per_second_at_400_C": 12.7}, "log10_rate_of_the_fastest_reaction_per_site_per_second": {"r²SCAN+rVV10": [-5.3, -4.3, -3.5], "rev-vdW-DF2": [-5.3, -4.2, -3.5], "optB88-vdW": [-3.8, -3.0, -2.5], "HSE06-D3(BJ)": [-4.7, -3.8, -3.1], "ωB97M-V": [-5.7, -4.5, -3.7], "spread": [1.9, 1.5, 1.2]}, "other_reactions": [{"equation": "FC₆H₄NH₂ → C₆H₅FN* + H*, by N–H scission, opening one of the face's Si–O bonds", "doubts": ["Some of these results are doubtful; see the notes after them."], "r²SCAN+rVV10": {"top_eV": 0.68, "reaction_energy_eV": -0.48}, "notes_on_the_results": {"doubts": ["At 400 °C its product mostly falls back.", "Its reaction energy is that of a lower form of the product, to which no way was calculated."]}}]}}, "inhibitor_layers": {"Mo(110)": {"form": "a layer of C₆H₅NF from FC₆H₄NH₂, held by N–Mo and C–Mo bonds (FC₆H₄NH₂ → C₆H₅NF* + ½ H₂)", "molecules_in_the_cell": 4, "molecules_per_nm2": 2.6, "height_Å": 3.3, "bonds_to_the_face": {"N–Mo": {"for_each_molecule": 2.0, "mean_Å": 2.19}, "C–Mo": {"for_each_molecule": 8.2, "mean_Å": 2.41}}, "share_of_the_face_hidden_from_above": 0.94, "widest_opening_from_above_Å": 1.2, "widest_opening_with_one_missing_Å": 4.7, "energy_of_adding_the_first_eV": {"r²SCAN+rVV10": -3.13, "rev-vdW-DF2": -2.84, "optB88-vdW": -2.65, "spread": "0.48 eV (15%)"}}, "SiO₂": {"form": "a layer of C₆H₅NF from FC₆H₄NH₂, held by N–Si bonds, in place of some of the face's OH (FC₆H₄NH₂ + OH* → C₆H₅NF* + H₂O)", "molecules_in_the_cell": 5, "molecules_per_nm2": 3.4, "height_Å": 4.1, "bonds_to_the_face": {"N–Si": {"for_each_molecule": 1.0, "mean_Å": 1.7}}, "hydrogen_bonds": {"the face's O–H to its N": {"for_each_molecule": 0.2, "mean_Å": 2.02}, "its N–H to the face's O": {"for_each_molecule": 0.2, "mean_Å": 2.16}}, "share_of_the_face_hidden_from_above": 0.82, "widest_opening_from_above_Å": 3.5, "widest_opening_with_one_missing_Å": 3.4, "face's_protons_left_in_the_cell": {"O–H": 1}, "energy_of_adding_the_first_eV": {"r²SCAN+rVV10": 0.01, "rev-vdW-DF2": 0.04, "optB88-vdW": -0.16, "HSE06-D3(BJ)": -0.11, "ωB97M-V": -0.1, "spread": "0.20 eV"}, "notes_on_the_results": {"doubts": ["By r²SCAN+rVV10 this form wouldn't be taken up in 100 s at 100 Pa and then stay for a second, between 100 and 300 °C, so the layer may not form.", "At 200 °C, with the inhibitor at 100 Pa and what it gives off at 0.1 Pa, this layer's free energy is about 0.5 eV a cell above that of a layer of 1 molecule, by r²SCAN+rVV10 and a lone molecule's thermal terms. So it would fill only with more of the inhibitor, or less of that gas."]}}}, "precursor_on_a_full_layer": {"Mo(110)": {"cell": "1.54 nm², with 140 atoms in the slab and its layer, 2×2 k-points and a cutoff of 570 eV", "doubts": ["Some of these results are doubtful; see the notes after them."], "not_searched": ["No further reaction was searched, since in the learned potential the precursor reacts freely with the face itself."], "whole_molecule": {"held_by": "the charge that it has traded with the surface, with hydrogen bonding of its Cl to an inhibitor's H", "shortest_distances_Å": {"its Cl to an inhibitor's H": 2.49}, "height_of_its_Mo_above_the_undisturbed_layer's_highest_heavy_atom_Å": 1.3, "bader_charge_of_the_bound_molecule_e": -0.86, "binding_energy_eV": {"r²SCAN+rVV10": -2.01, "rev-vdW-DF2": -1.51, "optB88-vdW": -1.76, "spread": "0.50 eV (25%)"}, "vibrations": "estimated", "desorption": {"log10_prefactor_per_second_at_400_C": 16.8, "log10_rate_constant_per_second": {"r²SCAN+rVV10": [-1.2, 2.9, 5.4], "rev-vdW-DF2": [3.7, 6.6, 8.5], "optB88-vdW": [1.3, 4.8, 7.0], "spread": [4.9, 3.7, 3.1]}}}, "fastest_reaction_by_r²SCAN+rVV10_at_400_C": {"doubts": ["Some of these results are doubtful; see the notes after them."], "sort": "scission of its Mo–Cl bond", "lengths_at_its_top_Å": {"Mo–Cl, parting": 2.79}, "barrier_eV": "Its top lies below the bound state that is given.", "top_eV": {"r²SCAN+rVV10": -2.69, "rev-vdW-DF2": -1.88, "optB88-vdW": -2.25, "spread": "0.81 eV (30%)"}, "reaction_energy_eV": {"r²SCAN+rVV10": -3.08, "rev-vdW-DF2": -2.46, "optB88-vdW": -2.62, "spread": "0.62 eV (20%)"}, "vibrations": "from the clean face and estimated", "notes_on_the_results": {"doubts": ["A constrained structure stands in for its transition state, so its rate is rough.", "Its top is a structure with its reacting bonds held near the proposed lengths, since DFT's own scan from there met no smooth crest (a tenth of such scans rose by over 0.2 eV and then fell).", "The search moved inhibitors by up to 3.9 Å across the face, and the energies include that. No barrier to those moves was calculated, so the layer may block more than this shows.", "Other bonds changed too, or an inhibitor was pushed up, and the energies include that."]}}, "log10_rate_of_the_fastest_reaction_per_site_per_second": {"r²SCAN+rVV10": [4.1, 4.1, 3.7], "rev-vdW-DF2": [4.1, 3.3, 0.2], "optB88-vdW": [4.1, 3.9, 1.2], "spread": [0.0, 0.8, 3.5]}, "other_reactions": [{"equation": "MoCl₅ → its products* (Mo–Cl parted)", "doubts": ["Some of these results are doubtful; see the notes after them."], "r²SCAN+rVV10": {"reaction_energy_eV": -2.7}, "notes_on_the_results": {"doubts": ["No barrier was found.", "That nothing hinders its way from the gas is the learned potential's finding alone.", "The search moved inhibitors by up to 3.9 Å across the face, and the energies include that. No barrier to those moves was calculated, so the layer may block more than this shows."]}}], "notes_on_the_results": {"doubts": ["The bound precursor is partly or wholly an ion, with no bond to the face or the layer. Such ions repel, so this binding holds only for about one to a cell, and doesn't show that they would fill the sites. No hybrid checked that transfer of charge, which semilocal functionals tend to overstate."]}}, "SiO₂": "It wasn't calculated, since this layer isn't shown to stay at any of these temperatures, by any of the methods."}, "precursor_on_a_layer_with_one_molecule_missing": {"Mo(110)": {"cell": "1.54 nm², with 127 atoms in the slab and its layer, 2×2 k-points and a cutoff of 570 eV", "not_searched": ["No further reaction was searched, since in the learned potential the precursor reacts freely with the face itself."], "whole_molecule": {"held_by": "bonding of its Mo to the face's Mo, bonding of its Cl to the face's Mo and hydrogen bonding of its Cl to an inhibitor's H", "shortest_distances_Å": {"its Cl to the face's Mo": 2.44, "its Mo to the face's Mo": 2.63}, "height_of_its_Mo_above_the_undisturbed_layer's_highest_heavy_atom_Å": -0.8, "bader_charge_of_the_bound_molecule_e": -1.78, "binding_energy_eV": {"r²SCAN+rVV10": -5.32, "rev-vdW-DF2": -4.75, "optB88-vdW": -4.62, "spread": "0.70 eV (13%)"}, "vibrations": "estimated", "desorption": {"log10_prefactor_per_second_at_400_C": 18.1, "log10_rate_constant_per_second": {"r²SCAN+rVV10": [-31.9, -20.8, -13.7], "rev-vdW-DF2": [-26.4, -16.5, -10.2], "optB88-vdW": [-25.1, -15.5, -9.4], "spread": [6.8, 5.3, 4.3]}}}, "fastest_reaction_by_r²SCAN+rVV10_at_400_C": {"equation": "MoCl₅ → its products* (Mo–Cl parted)", "doubts": ["Some of these results are doubtful; see the notes after them."], "sort": "the reaction of a pose as DFT relaxed it", "reaction_energy_eV": {"r²SCAN+rVV10": -5.58, "rev-vdW-DF2": -5.01, "optB88-vdW": -4.92, "spread": "0.66 eV (12%)"}, "vibrations": "estimated", "notes_on_the_results": {"doubts": ["No barrier was found on the path to its product, so its rate is an upper limit.", "That nothing hinders its way from the gas is the learned potential's finding alone."]}}, "log10_rate_of_the_fastest_reaction_per_site_per_second": {"r²SCAN+rVV10": [4.1, 4.1, 4.0], "rev-vdW-DF2": [4.1, 4.1, 4.0], "optB88-vdW": [4.1, 4.1, 4.0], "spread": [0.0, 0.0, 0.0]}, "other_reactions": [{"equation": "MoCl₅ → MoCl₄* + Cl*", "r²SCAN+rVV10": {"top_eV": -5.19, "reaction_energy_eV": -5.31}, "notes_on_the_results": {"doubts": ["At 400 °C its product mostly falls back."]}}]}, "SiO₂": "It wasn't calculated, since this layer isn't shown to stay at any of these temperatures, by any of the methods."}, "comparison": {"about": "These are calculated steps on ideal slabs, and no forecast of whether or where a film grows, even where the methods agree. A rule that we built on such steps called 22 of 50 published cases of selective deposition rightly (44%), where always saying “no selectivity” gets 25. What follows comes from the same states as the rates above. The precursor's uptake is how often an empty site gains it for at least a second. Where the bound molecule stays that long, every collision is assumed to count, less any that a calculated saddle before that state turns back. Otherwise it's the collisions times the chance of its likeliest reaction that leaves its central atom there. It has a range where a product can fall back or carry that atom off, or where the whole molecule, if it ignored its neighbours, would fill most sites but leaves within a second, as the further step that uses that state up takes a second or no time. Where r²SCAN+rVV10 has a by-product leave within that second, its calculated exit is the further step, and gives no range. By our own criterion the inhibitor stays where a lone molecule takes the layer's form within 100 s at 100 Pa, and then can't return to the gas within a second. A form that loses an H to a metal, or an acidic one to a bare metallic nitride's N or a metal's adsorbed O (whose hop to the metal is assumed), stays instead unless it's over 0.2 eV uphill in free energy, with that H adsorbed or gone as H₂ at 0.1 Pa, and always where we lack the H's energy. The layer is then taken to be complete, unless heat removes one of its molecules, or takes one over the top of a scission on a metal (other than a β hydrogen's), within a second, which may only thin it, and the precursor then has no rate. Nor has it where a form that wouldn't last crosses such a top, or loses one of two fragments other than H, sooner than it returns to the gas. Otherwise, where no form stays the surface is taken to be clean, though a few molecules may still break there, and where only another form does, whose layer wasn't calculated, the precursor has no rate. A layer is full by our own cut-off on what a further molecule gains, and a missing molecule's site is as it was before the inhibitor came. Further bonds, cross-links and reactions of a molecule's leftover ligands are left out, and only a few sorts of loss were searched. A form that has given off a by-product is assumed not to return, though on a hydroxylated oxide it might, by taking a neighbouring OH's proton.", "the_inhibitor's_fate": {"Mo(110)": {"note": "These leave out its decomposition, which has no calculated rate.", "r²SCAN+rVV10": ["stays unless it decomposes", "stays unless it decomposes", "stays unless it decomposes"], "rev-vdW-DF2": ["stays unless it decomposes", "stays unless it decomposes", "stays unless it decomposes"], "optB88-vdW": ["stays unless it decomposes", "stays unless it decomposes", "stays unless it decomposes"]}, "SiO₂": {"r²SCAN+rVV10": ["reacts too slowly to stay", "reacts too slowly to stay", "reacts too slowly to stay"], "rev-vdW-DF2": ["reacts too slowly to stay", "reacts too slowly to stay", "reacts too slowly to stay"], "optB88-vdW": ["reacts too slowly to stay", "reacts too slowly to stay", "reacts too slowly to stay"], "HSE06-D3(BJ)": ["reacts too slowly to stay", "reacts too slowly to stay", "reacts too slowly to stay"], "ωB97M-V": ["reacts too slowly to stay", "reacts too slowly to stay", "reacts too slowly to stay"]}}, "log10_of_the_precursor's_uptake_on_Mo(110)_over_that_on_SiO₂": {"without the inhibitor": {"r²SCAN+rVV10": [1.0, 1.8, 2.2], "rev-vdW-DF2": [2.0, 2.5, 2.8], "optB88-vdW": [0.0, 0.4, 1.0], "spread": [2.0, 2.1, 1.8]}}, "at_400_C": {"the inhibitor": "By r²SCAN+rVV10, on Mo(110) the inhibitor stays unless it decomposes, and on SiO₂ it reacts too slowly to stay. On Mo(110) no rate is given for the layer's loss by heat or H₂. On SiO₂ the inhibitor would react in about 10^4.3 s, so a longer dose or a slightly lower barrier would leave some of it. The film's own surface is like Mo(110), so in this model further doses of the inhibitor would fare on the film as they do there.", "without the inhibitor": "By r²SCAN+rVV10, on Mo(110) the precursor binds by 6.8 eV and stays, and is assumed to be taken up at every collision, which is an upper limit, as any barrier on its way in is left out. On SiO₂ the precursor is taken up by reacting (O–H* + MoCl₅ → O–MoCl₄* + HCl), at about 10^2 s⁻¹. On SiO₂ that reaction may have an easier way than the one that is given, so the rate may be too low. Its calculated uptake is at least tenfold faster on Mo(110) by r²SCAN+rVV10 and rev-vdW-DF2, but within tenfold on the two by optB88-vdW. It's over 1 s⁻¹ on both by all 3 methods."}}, "run_times": {"about": "Measured hours of all the calculations that this pair draws on, most of which other records share. A card is a GPU.", "programs": ["dft", "dft", "PET-MAD-S 1.6.0", "simple-dftd3 1.7"], "r²SCAN+rVV10": {"core_hours": 1194.75}, "rev-vdW-DF2": {"core_hours": 164.32}, "optB88-vdW": {"core_hours": 143.95}, "HSE06-D3(BJ)": {"core_hours": 41.4, "card_hours": 0.07}, "ωB97M-V": {"core_hours": 77.0, "card_hours": 0.02}, "searches, and other runs": {"core_hours": 280.53, "card_hours": 0.19}}}